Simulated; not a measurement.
{"formula": "Sc7Ni2S2", "space_group": "Imm2", "property": "electric field gradients and quadrupole couplings", "method": {"name": "r²SCAN", "program": "our DFT code", "known_error": "In our tests on 74 crystals, none a known magnet or with a U, 83 quadrupole couplings lay typically 10% from the measured ones, but small ones can be far off, and in four salts with nearly degenerate d orbitals Fe's Mössbauer splittings were mostly 1.6 to 3 times too large."}, "notes": ["The gradients are for atoms at rest. Vzz is the tensor's principal value of largest size. A coupling is the size of eQVzz/h, for the isotope's tabulated quadrupole moment Q (Stone, IAEA, INDC(NDS)-0833, 2021). A site's number counts its element's sites in the structure's order.", "The gradient at Ni is less sure than the known error says. In our repeats of gradients over 0.3 × 10²¹ V/m² that passed our other checks, our DFT code's and VASP's sizes differed by over a quarter at 17 of 48 sites of Ni and 12 of 44 of Ir, against 4% of all others.", "The gradients are those of the magnetic state, whose order, uneven filling of the orbitals or slight distortion can give a site a gradient or an asymmetry that the structure's symmetry forbids. Where it makes a site's atoms differ, the largest is given. An NQR line leaves out the hyperfine field of that order, which would split it."], "caution": "Some of these results are doubtful; see the notes after them.", "values": {"sites": {"Sc1": {"Vzz_1e21_V_per_m2": 3.71, "asymmetry": 0.32, "Vzz_axis": "along c (towards a neighbouring S)", "isotope": "45Sc", "quadrupole_coupling_size_MHz": 19.7, "highest_NQR_line_MHz": 4.19}, "Sc2": {"Vzz_1e21_V_per_m2": -2.05, "asymmetry": 0.86, "Vzz_axis": "along b", "isotope": "45Sc", "quadrupole_coupling_size_MHz": 10.9, "highest_NQR_line_MHz": 2.15}, "Sc3": {"Vzz_1e21_V_per_m2": 2.98, "asymmetry": 0.02, "Vzz_axis": "towards a neighbouring S", "isotope": "45Sc", "quadrupole_coupling_size_MHz": 15.8, "highest_NQR_line_MHz": 3.39}, "Sc4": {"Vzz_1e21_V_per_m2": -0.28, "asymmetry": 0.1, "Vzz_axis": "at 42° to its shortest bond (to Ni)", "isotope": "45Sc", "quadrupole_coupling_size_MHz": 1.51, "highest_NQR_line_MHz": 0.324}, "Ni": {"Vzz_1e21_V_per_m2": 5.31, "asymmetry": 0.7, "isotope": "61Ni", "quadrupole_coupling_size_MHz": 20.8, "highest_NQR_line_MHz": 11.2}, "S1": {"Vzz_1e21_V_per_m2": -2.66, "asymmetry": 0.76, "isotope": "33S", "quadrupole_coupling_size_MHz": 4.46, "highest_NQR_line_MHz": 2.44}, "S2": {"Vzz_1e21_V_per_m2": 0.69, "asymmetry": 0.72, "isotope": "33S", "quadrupole_coupling_size_MHz": 1.16, "highest_NQR_line_MHz": 0.631}}}, "structure": {"cell": {"a": 3.526, "b": 13.664, "c": 8.539}, "sites": [["Sc", "2a", 0, 0, 0], ["Sc", "4d", 0, 0.1203, 0.4007], ["Sc", "4d", 0, 0.3163, 0.6117], ["Sc", "4d", 0, 0.3662, 0.2486], ["Ni", "4d", 0, 0.2381, 0.9162], ["S", "2a", 0, 0, 0.6489], ["S", "2b", 0, 0.5, 0.7451]], "relaxed_in": "r²SCAN", "starting_structure": "a calculated one, made by putting other elements into a structure from the Materials Project or the Crystallography Open Database and relaxing it with the learned potential PET-OMat"}, "ground_state": {"method": "r²SCAN", "program": "our DFT code", "energy_above_hull_meV_per_atom": 1, "magnetic_order": "ferromagnetic", "kind_of_order_is_decided_in_this_method": false}, "notes_on_the_results": {"notes": ["At Ni, S1 and S2, a coarser mesh of k-points may change the gradient by up to a quarter, or by 0.04 × 10²¹ V/m² where it is small.", "Where the asymmetry is near 1, Vzz's sign and axis say little.", "The remaining notes are on the crystal's structure and ground state.", "The magnetic order is undecided, since the lowest states are too close to rank with confidence. DFT often gives a metal weak moments that the real one lacks, so this one's may not be real."]}, "run_times": {"this_property": ["Our DFT code, r²SCAN single point with electric field gradients, 2 runs (11 atoms, spin-polarised): 50 s (432 k-points) and 1.9 min (864 k-points) on 16 vCPUs (AMD EPYC)."]}}